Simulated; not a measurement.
{"formula": "SrPa2Se6", "space_group": "P-31m", "property": "band gap", "method": {"name": "HSE06, without phonons or spin–orbit coupling, but for the values that name the coupling", "program": "dft", "known_error": "In our three tests on gaps that end in an empty f level, HSE06 without spin–orbit coupling lay 0 to 1.1 eV above the measured optical gap."}, "notes": ["The change that spin–orbit coupling makes to the gap is from HSE06 made self-consistent with it.", "The remaining notes are on the crystal's structure and ground state.", "Few compounds of Pa have been made, so a missing competing phase is likelier than usual."], "values": {"band_gap_eV": 2.4, "gap_type": "direct", "valence_top_at": "A", "conduction_bottom_at": "A", "least_direct_gap_eV": 2.4, "band_gap_with_spin_orbit_eV": 2.15, "least_direct_gap_with_spin_orbit_eV": 2.15}, "structure": {"cell": {"a": 7.214, "c": 6.399}, "sites": [["Sr", "1a", 0, 0, 0], ["Pa", "2d", "1/3", "2/3", 0.5], ["Se", "6k", 0.3681, 0, 0.258]], "relaxed_in": "r²SCAN+rVV10", "starting_structure": "a calculated one from the Alexandria database"}, "ground_state": {"method": "r²SCAN+rVV10", "program": "dft", "energy_above_hull_meV_per_atom": 25, "band_gap_eV": 1.67, "band_gap_with_spin_orbit_eV": 1.47, "magnetic_order": "none"}, "run_times": {"this_property": ["HSE06 single point with band energies, 2 runs (9 atoms, bands at 2 k-points): 48 s (3×3×3 k-mesh) and 57 s (4×4×4 k-mesh) on 16 vCPUs (AMD EPYC).", "HSE06+SOC single point with band energies (9 atoms, 3×3×3 k-mesh, bands at 2 k-points): 2.8 min on 32 vCPUs (AMD EPYC).", "Together these used 1.9 vCPU-hours."]}}